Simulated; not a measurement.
{"formula": "YMg8Ag4", "space_group": "I4/mmm", "property": "relaxed structure and formation energy", "method": {"name": "r²SCAN", "program": "dft", "known_error": "On alloys and other crystals with few anions or none in our tests, it missed measured formation enthalpies by 0.05 eV per atom and volumes by 1.5% on average. Its competing phases and elements may have used any of our builds. Put on one zero, their energies agreed within 0.13 meV per atom in nine of ten, but about one magnetic run in fifty ended in another state."}, "notes": ["A learned potential took the relaxation's first steps, and DFT finished it. No distortion of lower symmetry was looked for, except any that an order of spins or orbitals brings, so the crystal may be unstable against one.", "The hull is built from a list of measured and predicted phases of these elements, in the same method. Most of those were relaxed by a learned potential and then loosely by DFT, which in a few left the potential's cell as it was.", "In our tests the cohesive energies of 22 transition metals missed by 0.4 eV per atom on average, and a compound carries its elements' errors in proportion.", "The states at the Fermi level are averaged over about 0.1 eV.", "A label such as Mg1 counts that element's sites, in the structure's order.", "The formation energy is relative to hcp Y (ferromagnetic in r²SCAN, unlike the real metal; the moments lower that metal by about 40 meV per Y atom), hcp Mg and fcc Ag.", "Our list of phases has no other structure of this formula, so none was compared."], "values": {"formation_energy_eV_per_atom": -0.168, "energy_above_hull_meV_per_atom": 11, "cohesive_energy_eV_per_atom": 2.42, "band_gap_eV": 0.0, "states_at_fermi_level_per_eV_per_atom": 0.47, "unenhanced_sommerfeld_coefficient_mJ_per_K2_per_mol_of_atoms": 1.1, "density_g_per_cm3": 4.43, "volume_Å3_per_atom": 20.59, "magnetic_order": "none", "dimensions_of_bonding": 3, "is_polar": false, "nearest_neighbours_Å": {"Ag–Ag": 2.81, "Mg–Ag": 2.84, "Y–Mg": 3.35}, "neighbours": {"Y": "12 Mg (4 at 3.35 and 8 at 3.50 Å) and 8 Ag at 3.73 Å", "Mg1": "4 Ag at 2.96 Å, 9 Mg at 3.07 to 3.55 Å and 1 Y at 3.35 Å", "Mg2": "4 Ag at 2.84 Å, 6 Mg (2 at 2.95, 2 at 3.08 and 2 at 3.19 Å) and 2 Y at 3.50 Å [distorted icosahedron]", "Ag": "2 Ag at 2.81 Å, 8 Mg (4 at 2.84 and 4 at 2.96 Å) and 2 Y at 3.73 Å [icosahedron]"}, "lowest_mixture_of_other_formulas": [{"formula": "Mg2Ag", "space_group": "Fd-3m", "share_of_atoms": 0.692, "formation_energy_eV_per_atom": -0.16, "structure_is_from": "Alexandria"}, {"formula": "Y5Mg16Ag5", "space_group": "Cmcm", "share_of_atoms": 0.182, "formation_energy_eV_per_atom": -0.183, "structure_is_by_analogy": true}, {"formula": "YMgAg", "space_group": "P-62m", "share_of_atoms": 0.126, "formation_energy_eV_per_atom": -0.284, "structure_is_from": "the Materials Project"}], "energy_above_that_mixture_meV_per_atom": 11}, "structure": {"cell": {"a": 9.76, "c": 5.62}, "sites": [["Y", "2a", 0, 0, 0], ["Mg", "8i", 0.343, 0, 0], ["Mg", "8j", 0.2864, 0.5, 0], ["Ag", "8f", 0.25, 0.25, 0.25]], "relaxed_in": "r²SCAN", "before_relaxation": {"source": "a calculated one from the Alexandria database", "space_group": "I4/mmm", "cell": {"a": 9.827, "c": 5.656}, "sites": [["Y", "2a", 0, 0, 0], ["Mg", "8i", 0.3425, 0, 0], ["Mg", "8j", 0.2869, 0.5, 0], ["Ag", "8f", 0.25, 0.25, 0.25]]}}, "notes_on_the_results": {"notes": ["The relaxed crystal is itself among the listed phases, one from Alexandria.", "No lower state came from starting with parallel or opposed spins."]}, "run_times": {"relaxation_and_ground_state": ["The learned potential PET-MAD, first guess at the structure, which DFT may not use (13 atoms): 10 s on 4 vCPUs (Intel Xeon).", "r²SCAN single point, 7 runs (13 atoms): from 11 s (160 k-points, light settings) to 24 s (160 k-points, spin-polarised, light settings) on 4 vCPUs (AMD EPYC), summing to 2.2 min.", "r²SCAN single point, 3 runs (26 atoms, spin-polarised, light settings): from 18 s (80 k-points) to 33 s (96 k-points) on 16 vCPUs (AMD EPYC), summing to 72 s.", "r²SCAN relaxation (13 atoms, 160 k-points, 5 steps): 11 s on 16 vCPUs (AMD EPYC).", "r²SCAN single point with band energies (13 atoms, 160 k-points, bands at 84 k-points): 12 s on 16 vCPUs (AMD EPYC).", "Together these used 35 vCPU-minutes."]}}